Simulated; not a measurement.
{"formula": "C12H19NO2", "space_group": "Cc", "property": "relaxed structure and formation energy", "method": {"name": "r²SCAN+rVV10", "program": "dft", "known_error": "On molecular and organic crystals with hydrogen in our tests, none with a Hubbard U, it put 14 formation energies 0.1 eV per atom below their measured enthalpies, and made volumes 5% too small, on average. Its competing phases and elements may have used any of our builds. Put on one zero, their energies agreed within 0.13 meV per atom in nine of ten, but about one magnetic run in fifty ended in another state."}, "notes": ["The hull is built from a list of measured and predicted phases of these elements, in the same method. Most of those were relaxed by a learned potential and then loosely by DFT, which in a few left the potential's cell as it was.", "The formation energy leaves out zero-point energy, which matters with so much hydrogen.", "The cohesive energy is relative to free atoms, and not to free molecules.", "An organic compound can lie far above the hull and still keep, since its bonds change only over high barriers.", "The groups are judged by their atoms' distances, and leave out bonds to metals.", "A label such as C1 counts that element's sites, in the structure's order.", "The formation energy is relative to graphite, H₂ molecules, O₂ molecules and N₂ molecules.", "Our list of phases has no other structure of this formula, so none was compared.", "In a crystal of molecules, the gap in r²SCAN+rVV10 was typically 35 to 45% narrower than by G₀W₀ in our tests."], "structure": {"cell": {"a": 14.97, "b": 7.733, "c": 10.786, "beta": 127.61}, "sites": [["C", "4a", 0, 0.0255, 0], ["C", "4a", 0.0202, 0.2972, 0.8243], ["C", "4a", 0.1054, 0.1496, 0.9053], ["C", "4a", 0.1146, 0.0781, 0.0444], ["C", "4a", 0.2545, 0.4728, 0.7904], ["C", "4a", 0.271, 0.2815, 0.4497], ["C", "4a", 0.3362, 0.321, 0.8601], ["C", "4a", 0.3498, 0.1314, 0.5373], ["C", "4a", 0.4064, 0.2492, 0.2857], ["C", "4a", 0.4191, 0.3189, 0.4291], ["C", "4a", 0.4482, 0.3654, 0.8938], ["C", "4a", 0.4554, 0.1753, 0.5519], ["H", "4a", 0.0213, 0.2769, 0.1695], ["H", "4a", 0.0109, 0.011, 0.6067], ["H", "4a", 0.0081, 0.3337, 0.7169], ["H", "4a", 0.0544, 0.4118, 0.8994], ["H", "4a", 0.081, 0.2749, 0.4608], ["H", "4a", 0.082, 0.0442, 0.8228], ["H", "4a", 0.1514, 0.1765, 0.1365], ["H", "4a", 0.1716, 0.033, 0.5948], ["H", "4a", 0.1879, 0.1952, 0.9439], ["H", "4a", 0.1804, 0.4475, 0.7845], ["H", "4a", 0.2253, 0.5018, 0.171], ["H", "4a", 0.3072, 0.0145, 0.4682], ["H", "4a", 0.2976, 0.2105, 0.7806], ["H", "4a", 0.3662, 0.1135, 0.6499], ["H", "4a", 0.3543, 0.2822, 0.9711], ["H", "4a", 0.3515, 0.1354, 0.2419], ["H", "4a", 0.3635, 0.3458, 0.1918], ["H", "4a", 0.4339, 0.3906, 0.7824], ["H", "4a", 0.4889, 0.0627, 0.532], ["O", "4a", 0.019, 0.2813, 0.4677], ["O", "4a", 0.1837, 0.3139, 0.4341], ["N", "4a", 0.3097, 0.3747, 0.3864]], "relaxed_in": "r²SCAN+rVV10", "before_relaxation": {"source": "a measured one from the Crystallography Open Database", "space_group": "Cc", "cell": {"a": 15.052, "b": 7.812, "c": 10.978, "beta": 127.01}, "sites": [["C", "4a", 0, 0.0275, 0], ["C", "4a", 0.0224, 0.2985, 0.8303], ["C", "4a", 0.1053, 0.1516, 0.9063], ["C", "4a", 0.114, 0.0804, 0.0422], ["C", "4a", 0.2584, 0.471, 0.794], ["C", "4a", 0.2691, 0.2834, 0.4446], ["C", "4a", 0.3403, 0.3219, 0.865], ["C", "4a", 0.3468, 0.1338, 0.5319], ["C", "4a", 0.4086, 0.2488, 0.291], ["C", "4a", 0.4204, 0.3194, 0.4306], ["C", "4a", 0.4509, 0.3676, 0.8982], ["C", "4a", 0.453, 0.1773, 0.5494], ["H", "4a", 0.0017, 0.275, 0.1487], ["H", "4a", 0.0107, 0.003, 0.5977], ["H", "4a", 0.0127, 0.335, 0.7437], ["H", "4a", 0.0487, 0.4, 0.8967], ["H", "4a", 0.0637, 0.268, 0.4587], ["H", "4a", 0.0927, 0.063, 0.8457], ["H", "4a", 0.1487, 0.167, 0.1257], ["H", "4a", 0.1697, 0.011, 0.5947], ["H", "4a", 0.1707, 0.199, 0.9327], ["H", "4a", 0.1947, 0.444, 0.7927], ["H", "4a", 0.2407, 0.5, 0.1947], ["H", "4a", 0.3057, 0.04, 0.4647], ["H", "4a", 0.3057, 0.224, 0.8027], ["H", "4a", 0.3587, 0.11, 0.6217], ["H", "4a", 0.3587, 0.289, 0.9617], ["H", "4a", 0.3597, 0.151, 0.2507], ["H", "4a", 0.3797, 0.34, 0.2147], ["H", "4a", 0.4407, 0.397, 0.8117], ["H", "4a", 0.4837, 0.075, 0.5337], ["O", "4a", 0.021, 0.2766, 0.4713], ["O", "4a", 0.1818, 0.3137, 0.4262], ["N", "4a", 0.3115, 0.3762, 0.3867]]}}, "values": {"formation_energy_eV_per_atom": -0.256, "energy_above_hull_meV_per_atom": 91, "cohesive_energy_eV_per_atom": 4.59, "band_gap_eV": 5.27, "gap_is_direct": true, "least_direct_gap_eV": 5.27, "density_g_per_cm3": 1.41, "volume_Å3_per_atom": 7.27, "magnetic_order": "none", "covalent_groups_of_non_metals_per_formula_unit": {"C12H19NO2": 1}, "dimensions_of_bonding": 0, "is_polar": true, "nearest_neighbours_Å": {"H–O": 0.98, "C–H": 1.09, "C–O": 1.24, "C–N": 1.34}, "neighbours": {"C1": "1 H at 1.10 Å and 3 C (1 at 1.53 and 2 at 1.54 Å)", "C2, C3, C4, C7, C8, C9 and C12": "2 H at 1.09 to 1.10 Å (106 to 108° apart) and 2 C at 1.51 to 1.55 Å (C–C–C 105 to 113°)", "C5": "2 H at 1.09 and 1.10 Å (108° apart), 1 N at 1.45 Å and 1 C at 1.52 Å (N–C–C 110°)", "C6": "1 O at 1.24 Å, 1 N at 1.34 Å (O–C–N 125°) and 1 C at 1.51 Å", "C10": "1 N at 1.47 Å and 3 C (2 at 1.54 and 1 at 1.55 Å)", "C11": "1 H at 1.10 Å, 1 O at 1.42 Å and 2 C at 1.52 and 1.54 Å", "H1, H2, H3, H4, H6, H7, H8, H9, H10, H11, H12, H13, H14, H15, H16, H17, H18 and H19": "1 C at 1.09 to 1.10 Å", "H5": "1 O at 0.98 Å, facing 1 O at 1.76 Å (O–H···O 167°)", "O1": "1 H at 0.98 Å and 1 C at 1.42 Å", "O2": "1 C at 1.24 Å", "N": "3 C (1 at 1.34, 1 at 1.45 and 1 at 1.47 Å)"}, "lowest_mixture_of_other_formulas": [{"formula": "CH4", "space_group": "I-43m", "share_of_atoms": 0.441, "formation_energy_eV_per_atom": -0.258, "structure_is_from": "the Materials Project"}, {"formula": "C", "share_of_atoms": 0.265}, {"formula": "NH3·H2O", "space_group": "Pbca", "share_of_atoms": 0.206, "formation_energy_eV_per_atom": -0.675}, {"formula": "H2O", "space_group": "R-3", "share_of_atoms": 0.088, "formation_energy_eV_per_atom": -1.067, "structure_is_from": "the Materials Project"}], "energy_above_that_mixture_meV_per_atom": 91}, "measured": ["Measured at 100 K: a = 15.052 Å, b = 7.812 Å, c = 10.978 Å and β = 127.01° (Meyer et al., Organic letters, 2010; COD 1502858). The relaxed volume is 4.0% smaller. In the measured cell, the relaxed fractional coordinates put every atom but H within 0.08 Å of its measured place, and every H within 0.28 Å. A measured place of H is often rough, above all where it was found with X-rays, which hardly see H and put it too near the atom that it is bonded to."], "notes_on_the_results": {"notes": ["DFT reaches this structure both by itself and after a learned potential has taken the relaxation's first steps. No distortion of lower symmetry was looked for, except any that an order of spins or orbitals brings, so the crystal may be unstable against one.", "The strongest bonds, judged by their lengths, form separate C₁₂H₁₉O₂N groups, and the shortest contact between those is H–O at 1.76 Å. Between atoms other than H it is O–O at 2.71 Å.", "No moments survive from a start with parallel spins.", "The band gap is direct, at the zone-boundary point k = (1, 0, 0). The conduction bands are as low at the zone-boundary point k = (0.5, 0.5, 0), to within 0.01 eV. Here k is in the reciprocal axes of the conventional cell."]}, "run_times": {"relaxation_and_ground_state": ["The learned potential PET-MAD, first guess at the structure, which DFT may not use (68 atoms): 52 s on 4 vCPUs (AMD EPYC).", "r²SCAN+rVV10 single point, 2 runs (68 atoms, spin-polarised): 17 s (18 k-points) and 23 s (24 k-points) on 16 vCPUs (AMD EPYC).", "r²SCAN+rVV10 relaxation, 4 runs (68 atoms): from 12 s (24 k-points, 2 steps) to 35 s (18 k-points, 13 steps) on 16 vCPUs (AMD EPYC), summing to 97 s.", "r²SCAN+rVV10 single point with band energies, 2 runs (68 atoms, 24 k-points): 24 s (bands at 24 k-points) and 34 s (bands at 66 k-points) on 16 vCPUs (AMD EPYC).", "Together these used 55 vCPU-minutes."]}}